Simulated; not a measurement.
{"property": "capture of carriers at a defect's level", "host": "silicon", "formula": "Si", "space_group": "Fd-3m", "defect": "Rh on a site of Si", "symbol": "Rh_Si", "level": "(+1/0)", "series": ["Capture at the levels of Rh_Si in silicon", "Capture at the (+1/0) level of Rh_Si in silicon, alone and with a neighbouring defect", "Capture at the (+1/0) level of defects on a site of Si in silicon", "Capture at the (+1/0) level of Rh on a group-IV site, in several hosts"], "method": "Every value is calculated by DFT, and not measured, in our plane-wave PAW DFT code. Each is under its method's name: the screened hybrid HSE06; DD-r²SCAN, which is r²SCAN with a share of 1/ε∞ = 0.089 of unscreened exact exchange; the middle-range hybrid HISS; or plain r²SCAN, whose gap is too narrow. The cell has 216 sites, on r²SCAN's lattice, with a shifted 2×2×2 k-mesh and smooth cutoffs centred on 360 eV (HSE06 and HISS) and 450 eV (DD-r²SCAN and r²SCAN). Each charge's start came from a search of many sites, shapes and spins in r²SCAN and HSE06. HSE06 relaxed those starts. To find two states that a downhill path joins, one charge's structure is then given the other charge and relaxed. Each method relaxed both states at those spins, and followed each along the line through the minima, with closed shells kept unpolarised. Lower electronic states were searched for at both minima's structures, and not at the other points. The points take a looser SCF tolerance than the default, which moved a test's energy by under 0.2 meV. Where the carrier leaves its orbital on the defect, the difference of the two curves is extended as a straight line. Levels have Kumagai and Oba's correction (Phys. Rev. B 89, 195205), and count from that method's own band edges. Cross-sections follow Alkauskas, Yan and Van de Walle (Phys. Rev. B 90, 075202), on each method's anharmonic curves. All take HSE06's electron–phonon coupling with the bands within 26 meV of the edge, uncorrected for the cell's charge, and a point charge's Sommerfeld factor at HSE06's harmonic mean mass. That analysis is by our own code. There is no spin–orbit coupling, dispersion term, vibrational entropy or narrowing of the gap by vibrations.", "lab_check": {"result": "This kind missed most of the marks that were set before it was compared with measurements. Only its levels passed. The figures are HSE06's, mostly for Si, Ge and GaN, and no gate oxide or silicon nitride was checked.", "levels": "Passed in HSE06 and DD-r²SCAN, and missed in the other two. 55 of 57 were found, and missed by 0.13 eV on average (10% of the gap), and by up to 0.67. DD-r²SCAN's missed by 0.13, HISS's by 0.18 and r²SCAN's by 0.28. Differences within a host missed by 0.14 eV, which is 90% of their mean size, though those over 0.2 eV had the right sign in 93% of pairs. The only three in oxides (Ga₂O₃ and ZnO) were all about 0.4 eV too shallow (34 to 71% of their depth). HSE06's gaps of GaN and AlN are 8% too narrow, and the other hybrids' 5 to 16% too wide. Oxides' gaps may be further off.", "relaxation_energies": "Missed. 20 were too large by 0.17 eV on average (53% of the measured mean), as an offset and not a factor, and the other hybrids' were larger still. In GaN about 0.07 eV of that comes from how the measured ones are defined. Changes within a host were good to 28%, and those over 0.1 eV had the right sign in 96% of pairs. Ten phonon energies were 37% too low, largely as they leave out the ions beyond the cell.", "light": "Missed. All 16 energies were too low, by 0.45 eV on average (17%; DD-r²SCAN's missed by 12% and HISS's by 11%) and by up to 1.3 in ZnO, though changes over 0.2 eV within a host all had the right sign. Ten widths in GaN were within 11% on average, but their order was unreliable.", "cross_sections": "Missed badly. 30 of 44 got a value. The 16 that release under three times their relaxation energy were off by a median factor of 10, and by up to 10⁵. The other 14 were off by a median factor of about 6,000, and by up to 10¹⁰ or more, nearly all too low, as were all 7 at attractive centres.", "barriers": "Missed. The cross-sections' own had a value for only 11, which missed by 0.02 eV on average, or as much as their size. Of the 16 classical barriers on the curves, 8 were under 0.1 eV, and the rest were 0.12 to 2.3 eV. So a high barrier or a small cross-section here doesn't show that the real capture is slow."}, "known_error": "A random sample, of 69 levels of 25 defects, was repeated in HSE06 in a cell about twice as large, at one k-point. In gaps over 2 eV the levels moved by 0.3% of the gap on average, the relaxation energies by 1.5% of their mean and the barriers by 5% of theirs. In narrower gaps those were 1.3%, 7% and 27%, the last mostly in a few cases. Cross-sections typically moved under twofold, but at worst by over 10⁵ (in Ge). By the later, fuller set of those repeats, about one in nine distances between the minima, and one in seven Huang–Rhys factors, moved by 10% or more. Searching 26 crossings in all coordinates changed their barriers by about 20% of their mean, and lowered 5 by over 0.1 eV. In a small cell, VASP's HSE06 repeated 172 sums of the two relaxation energies to 0.3% of their mean in the wider gaps, and to 0.5% in the narrower. In one more it ended in another electronic state, and was 55% higher. A barrier that rests on an extended curve is rough. Searching 47 defects again, with three times the random moves, found a state that was over 0.1 eV lower at 5 of their 154 stable charges (3%), all in oxides.", "definitions": "Q is the mass-weighted distance along the straight line from the higher charge's minimum (x = 0) to the lower's (x = 1). A charge's relaxation energy is its energy at the other's structure above its own minimum. Its phonon energy is from the cell's curvature along Q about that minimum, and its Huang–Rhys factor counts the phonons in its relaxation. A barrier on the curves is the least classical energy at which the two states meet, with the carrier at its band's edge. Tunnelling or a crossing off the line can make a real activation energy far lower, and a repulsive centre's field adds to it. Marcus's is (released − λ)²/4λ, for the mean relaxation energy λ, where the two are within twofold. A capture is inverted if it releases more than the final charge's relaxation energy. Light's energies are vertical ones, between the level and that band's edge. They're given where they lie in the gap and both charges keep the carrier on the defect, and don't show that it glows. A width is at half height, for a Gaussian. It takes one vibration along the line for all those in the cell, and so is narrower than they would give wherever soft and stiff ones both take part. A cross-section is for direct capture by many phonons alone, into one final structure, and is the coefficient over √(3kT/m), with the density-of-states mass. It leaves out capture through excited or hydrogen-like states, other vibrations, Auger capture and light, so a real one can be far larger. The carrier is taken to be in its band, though many oxides trap holes by themselves. A host's atom between the sites, with an empty site beside it, has sometimes just swung aside by about 1 Å, with its bonds whole. A small v is a vacancy.", "notes_with_values_in_HSE06_unless_they_name_another_method": ["Some of these results are doubtful; see the notes after them."], "band_gap_eV": {"HSE06": 1.14, "DD-r²SCAN": 1.15, "HISS": 1.42, "r²SCAN": 0.77}, "level_above_valence_band_eV": {"HSE06": 0.57, "DD-r²SCAN": 0.56, "HISS": 0.69, "r²SCAN": 0.42}, "distance_between_the_minima_u½Å": {"HSE06": 2.41, "DD-r²SCAN": 2.25, "HISS": 2.37, "r²SCAN": 2.13}, "longest_move_of_an_atom_Å": {"HSE06": 0.15, "DD-r²SCAN": 0.14, "HISS": 0.15, "r²SCAN": 0.13}, "states": [{"charge": 1, "net_spin_μB": 0, "structure_in_HSE06": "One Rh lies on a 4-fold site of Si, with 4 Si at 2.33 Å.", "relaxation_energy_eV": {"HSE06": 0.18, "DD-r²SCAN": 0.17, "HISS": 0.2, "r²SCAN": 0.14}, "phonon_energy_meV": {"HSE06": 16, "DD-r²SCAN": 17, "HISS": 17, "r²SCAN": 17}, "Huang_Rhys_factor": {"HSE06": 11.0, "DD-r²SCAN": 9.8, "HISS": 11.0, "r²SCAN": 8.6}}, {"charge": 0, "net_spin_μB": 1, "structure_in_HSE06": "One Rh lies on a 4-fold site of Si, with 4 Si at 2.31 to 2.32 Å.", "relaxation_energy_eV": {"HSE06": 0.17, "DD-r²SCAN": 0.16, "HISS": 0.19, "r²SCAN": 0.08}, "phonon_energy_meV": {"HSE06": 16, "DD-r²SCAN": 17, "HISS": 17, "r²SCAN": 16}, "Huang_Rhys_factor": {"HSE06": 11.0, "DD-r²SCAN": 9.7, "HISS": 11.0, "r²SCAN": 5.0}}], "electron_capture": {"reaction": "Rh_Si(+1) + e⁻ → Rh_Si(0)", "centre": "attractive", "energy_released_eV": {"HSE06": 0.57, "DD-r²SCAN": 0.58, "HISS": 0.73, "r²SCAN": 0.35}, "barrier_rests_on_an_extended_curve_in": "HSE06, DD-r²SCAN and HISS", "barrier_on_the_curves_eV": {"HSE06": 0.26, "DD-r²SCAN": 0.32, "HISS": 0.43, "r²SCAN": "not found, as the level stops moving"}, "Marcus's_barrier_eV": {"HSE06": 0.22, "DD-r²SCAN": 0.27, "HISS": 0.37, "r²SCAN": 0.13}, "emitted_light_eV": {"HSE06": 0.39, "DD-r²SCAN": 0.42, "HISS": 0.54, "r²SCAN": 0.27}, "its_width_at_0_K_eV": {"HSE06": 0.12, "DD-r²SCAN": 0.12, "HISS": 0.13}, "absorbed_light_that_frees_the_carrier_eV": {"HSE06": 0.74, "DD-r²SCAN": 0.75, "HISS": 0.93, "r²SCAN": 0.49}, "doubts_on_the_cross_section": "In HSE06 the capture releases over three times its relaxation energy, where one vibration gives far too little, and other routes usually take over. An attractive centre often captures much faster through its hydrogen-like states.", "direct_multiphonon_cross_section_at_300_K_cm²": {"HSE06": 1.4e-17, "DD-r²SCAN": 2.8e-18, "HISS": 9.9e-20}, "its_range_among_the_hybrids_in_decades": 2.2, "in_HSE06": {"coupling_eV_per_u½Å": 0.0075, "coupling_taken_at": "Rh_Si(0)", "Sommerfeld_factor_at_300_K": 7.4, "coefficient_at_300_K_cm³_per_s": 2.9e-10, "cross_section_cm²": {"150 K": 2.7e-19, "450 K": 9.5e-17}, "its_activation_energy_near_300_K_eV": 0.14}}, "hole_capture": {"reaction": "Rh_Si(0) + h⁺ → Rh_Si(+1)", "centre": "neutral", "energy_released_eV": {"HSE06": 0.57, "DD-r²SCAN": 0.56, "HISS": 0.69, "r²SCAN": 0.42}, "barrier_rests_on_an_extended_curve_in": "r²SCAN", "barrier_on_the_curves_eV": {"HSE06": 0.35, "DD-r²SCAN": 0.4, "HISS": 0.47, "r²SCAN": 0.19}, "Marcus's_barrier_eV": {"HSE06": 0.23, "DD-r²SCAN": 0.25, "HISS": 0.32, "r²SCAN": 0.21}, "emitted_light_eV": {"HSE06": 0.4, "DD-r²SCAN": 0.4, "HISS": 0.49, "r²SCAN": 0.28}, "its_width_at_0_K_eV": {"HSE06": 0.12, "DD-r²SCAN": 0.12, "HISS": 0.14, "r²SCAN": 0.11}, "absorbed_light_that_frees_the_carrier_eV": {"HSE06": 0.75, "DD-r²SCAN": 0.73, "HISS": 0.88, "r²SCAN": 0.5}, "doubts_on_the_cross_section": "In HSE06 the capture releases over three times its relaxation energy, where one vibration gives far too little, and other routes usually take over.", "direct_multiphonon_cross_section_at_300_K_cm²": {"HSE06": 2.8e-18, "DD-r²SCAN": 1.1e-18, "HISS": 1.3e-19, "r²SCAN": 1.5e-16}, "its_range_among_the_hybrids_in_decades": 1.3, "in_HSE06": {"coupling_eV_per_u½Å": 0.016, "coupling_taken_at": "Rh_Si(+1)", "Sommerfeld_factor_at_300_K": 1.0, "coefficient_at_300_K_cm³_per_s": 4.3e-11, "cross_section_cm²": {"150 K": 3.1e-20, "450 K": 3.1e-17}, "its_activation_energy_near_300_K_eV": 0.17}}, "agreement_between_methods": {"the_level_lies": {"in the gap's upper half": "HSE06 and r²SCAN", "in the gap's lower half": "DD-r²SCAN and HISS"}, "the_lower_barrier_on_the_curves_is": {"the electron's": "HSE06 and DD-r²SCAN", "neither, within 0.05 eV or both too high": "HISS"}, "the_electron's_capture_is": {"inverted": "HSE06, DD-r²SCAN, HISS and r²SCAN"}, "the_hole's_capture_is": {"inverted": "HSE06, DD-r²SCAN, HISS and r²SCAN"}, "range_of_λ_among_the_hybrids_as_percent_of_its_mean": 18}, "atoms_in_HSE06": {"orbital_that_takes_the_carrier": "By Löwdin's projections at x = 0.5 and one k-point, which can make like atoms differ, it has 22% on Si4 (mostly p), 18% on Si2 (mostly p) and 17% on Rh1 (mostly d), and 7% on the half of the atoms that is furthest from the defect.", "bonds_and_near_distances_that_change_most_Å_from_+1_to_0": ["Si2–Si5 2.371 → 2.324", "Si6–Si4 2.371 → 2.324", "Si7–Si5 2.373 → 2.343", "Si8–Si6 2.373 → 2.343", "Si3–Rh1 2.329 → 2.308", "Si1–Rh1 2.329 → 2.308"], "columns": "atom | place at x = 0, in Å from the defect's middle | move to x = 1, in Å | moments at x = 0 and 1, in μB", "nearest_atoms": ["Rh1 | 0.00 0.00 0.00 | 0.15 0.00 0.00 | 0.00 0.23", "Si1 | -1.34 -1.34 -1.34 | 0.05 0.07 0.07 | 0.00 0.03", "Si2 | 1.34 1.34 -1.34 | -0.05 0.08 -0.08 | 0.00 0.13", "Si3 | -1.34 1.34 1.34 | 0.05 -0.07 -0.07 | 0.00 0.03", "Si4 | 1.34 -1.34 1.34 | -0.06 -0.08 0.08 | 0.00 0.13", "Si5 | -0.02 2.71 -2.71 | 0.00 0.07 -0.07 | 0.00 0.04", "Si6 | -0.02 -2.71 2.71 | 0.00 -0.07 0.07 | 0.00 0.04", "Si7 | 1.37 4.08 -4.08 | 0.00 0.04 -0.04 | 0.00 0.03", "Si8 | 1.37 -4.08 4.08 | 0.00 -0.04 0.04 | 0.00 0.03"]}, "curves_in_HSE06": {"columns": "x | Q in u½Å | the cell's energy in eV above its own minimum, of Rh_Si(+1) | of Rh_Si(0). Brackets mark a point that the curve leaves out, as one charge's electrons are changing their state there or before it, and a dash one that wasn't obtained.", "points": ["-3.63 | -8.74 | 2.571 | –", "-2.66 | -6.39 | 1.394 | –", "-1.76 | -4.24 | 0.608 | –", "-0.88 | -2.11 | 0.147 | (0.238)", "0.00 | 0.00 | 0.000 | 0.172", "0.25 | 0.60 | 0.011 | 0.098", "0.50 | 1.20 | 0.045 | 0.044", "0.75 | 1.80 | 0.101 | 0.011", "1.00 | 2.41 | 0.177 | 0.000", "1.89 | 4.55 | 0.608 | 0.149", "2.77 | 6.68 | 1.259 | 0.612", "3.66 | 8.80 | (2.131) | 1.404", "4.59 | 11.04 | – | 2.608"]}, "host_crystal": {"primitive_cell_Å": ["0.0000 2.7221 -2.7221", "-2.7221 -2.7221 0.0000", "0.0000 2.7221 2.7221"], "supercell_matrix": [[-3, -6, -3], [-3, 0, 3], [-3, 0, -3]], "nearest_image_Å": 16.3, "means_over_directions_in_HSE06": {"optical_permittivity": 11.22, "static_permittivity": 11.2}, "masses_of_one_band_and_valley_in_HSE06": {"electron": {"density_of_states": 0.32, "harmonic_mean": 0.26}, "hole": {"density_of_states": 0.57, "harmonic_mean": 0.22}}}, "notes_on_the_results": {"notes_with_values_in_HSE06_unless_they_name_another_method": ["In r²SCAN the level stops moving along the line before it reaches the conduction band. An excited state, which an extended curve may follow, or other motions could still take it there, so this doesn't show that electrons are captured slowly.", "In r²SCAN the curves leave out one or more points at or between the minima, from where the energy or slope breaks from their trend, so barriers beyond that are less sure."]}, "run_times": ["HSE06 relaxation and search for lower electronic states in our DFT code (216 atoms): 32 s on one H100.", "HSE06 relaxation and search for lower electronic states in our DFT code, 2 runs (216 atoms): 34 to 71 s each on one H200.", "HSE06 in our DFT code: both charges' relaxations, the points of both curves, and the searches for lower electronic states (216 atoms): 278 s on one H200.", "HSE06 relaxation of the perfect supercell, and band edges in the primitive cell, in our DFT code (216 atoms): 15 s on one H200.", "HSE06 electron–phonon couplings with the band edges in our DFT code (216 atoms): 280 s on one H200.", "DD-r²SCAN in our DFT code: both charges' relaxations, the points of both curves, and the searches for lower electronic states (216 atoms): 583 s on one H200.", "DD-r²SCAN relaxation of the perfect supercell, and band edges in the primitive cell, in our DFT code (216 atoms): 22 s on one H200.", "HISS in our DFT code: both charges' relaxations, the points of both curves, and the searches for lower electronic states (216 atoms): 431 s on one H200.", "HISS relaxation of the perfect supercell, and band edges in the primitive cell, in our DFT code (216 atoms): 27 s on one H200.", "r²SCAN in our DFT code: both charges' relaxations, the points of both curves, and the searches for lower electronic states (216 atoms): 3,125 s on 32 vCPUs (AMD EPYC).", "r²SCAN relaxation of the perfect supercell, and band edges in the primitive cell, in our DFT code (216 atoms): 46 s on 32 vCPUs (AMD EPYC)."]}